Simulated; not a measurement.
{"formula": "ZnAl2O4", "space_group": "Fd-3m", "property": "the optical frequencies, with the atoms that move in each", "method": {"name": "lattice dynamics at Γ, starting from the crystal as relaxed in MS2", "program": "VASP 6.6.1", "run_in": "MS2", "as_run": ["VASP calculated the vibrations at Γ from displacements in MS2, for the relaxed crystal."], "in_general": "The harmonic frequencies at the zone centre of the primitive cell are calculated in the ground state's own method and magnetic order, for a metal or an insulator. They leave out the longitudinal shift, anharmonicity and the rest of the zone, so they can't show that a crystal is stable. Against 15 or more crystals' measurements, r²SCAN's and HSE06's highest frequency was typically 2 or 3% off, more if soft. Our DFT code gives the force constants, or VASP the forces on displaced atoms, from which our own scripts take them. The scripts impose the crystal's symmetry and the acoustic sum rule, and find the modes."}, "notes": ["VASP calculated the vibrations at Γ from displacements in MS2, for the relaxed crystal."], "structure": {"origin_choice": 2, "cell": {"a": 8.073}, "sites": [["Zn", "8a", 0.125, 0.125, 0.125], ["Al", "16d", 0.5, 0.5, 0.5], ["O", "32e", 0.2641, 0.2641, 0.2641]], "relaxed_in": "MS2", "starting_structure": "a measured one from the Crystallography Open Database"}, "values": {"lowest_optical_vibration_at_Γ_in_cm⁻¹": 191, "highest_vibration_at_Γ_without_the_longitudinal_shift_in_cm⁻¹": 778}, "notes_on_the_results": {"notes": ["Optical vibrations at Γ in cm⁻¹, each with the element that has the largest share of its kinetic energy: 191 (×3, 94% Zn), 218 (×3, 55% Zn), 251 (×3, 78% Al), 362 (×3, 100% O), 392 (×2, 99% Al), 421 (×2, 100% O), 471 (×3, 78% O), 484 (×3, 61% Al), 507 (×3, 95% O), 545 (×3, 50% O), 598 (×2, 99% O), 654 (×3, 99% O), 657 (×3, 58% O), 664 (99% Al), 769 (99% O), 778 (100% O). In a polar crystal these are the transverse frequencies.", "Each element's frequency in cm⁻¹, if one of its atoms moved in every primitive cell, all in step, with the other atoms held, as a root mean square over sites and directions: Zn 227, Al 452 and O 528. The root mean square of all the frequencies at Γ, with the three acoustic ones as zero, is 475 cm⁻¹."]}, "run_times": {"this_calculation": ["VASP, MS2 forces in one displaced cell for Γ phonons, 6 runs (14 atoms, 4×4×4 k-mesh): 65 s to 2.4 min each on 16 vCPUs, summing to 9.4 min."]}}